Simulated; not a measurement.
{"formula": "MgInGa", "space_group": "Amm2", "property": "Bader charges", "method": {"name": "r²SCAN, with Bader's analysis of the density", "program": "our DFT code", "known_error": "In our tests on over 100 crystals, our DFT code's and VASP's mean charges of an element differed by 0.01 e in the median, and by about 0.3 e at most, in perchlorates, where our DFT code's match a calculation with all the electrons."}, "notes": ["Sites are numbered by element in the order of the structure's list, and are given only where an element's atoms differ by 0.05 e or more.", "A Bader charge is not an oxidation state: in a salt it's usually smaller, and in an alloy it also counts how the atoms share the space.", "Our own script averages the atoms' charges, and gives any maximum of the density on a bond between two like atoms of a non-metal or metalloid to those atoms.", "Electrons between the atoms, as in an electride, count as an atom's unless the density has a maximum there."], "values": {"mean_charges_e": {"Mg": 1.49, "In": -0.69, "Ga": -0.81}, "charges_of_unlike_sites_e": {"In1": -0.37, "In2": -1.0, "Ga1": -0.7, "Ga2": -0.92}, "mean_basin_volumes_Å3": {"Mg": 7.4, "In": 29.3, "Ga": 26.3}}, "structure": {"cell": {"a": 4.237, "b": 4.507, "c": 13.206}, "sites": [["Mg", "2a", 0, 0, 0], ["Mg", "2a", 0, 0, 0.3224], ["In", "2a", 0, 0, 0.6535], ["In", "2b", 0.5, 0, 0.8322], ["Ga", "2b", 0.5, 0, 0.1577], ["Ga", "2b", 0.5, 0, 0.4876]], "relaxed_in": "r²SCAN", "starting_structure": "a calculated one from the Alexandria database"}, "ground_state": {"method": "r²SCAN", "program": "our DFT code", "energy_above_hull_meV_per_atom": 90, "magnetic_order": "none"}, "notes_on_the_results": {"notes": ["The remaining notes are on the crystal's structure and ground state.", "The crystal's relaxation began in space group Pm with 6 atoms in the primitive cell, and ended within 0.03 Å of the higher symmetry of space group Amm2.", "The crystal lies 90 meV per atom above another structure of this formula, one from Alexandria in space group F-43m."]}, "run_times": {"this_property": ["Our DFT code, r²SCAN single point with Bader charges (6 atoms, 672 k-points): 62 s on 4 vCPUs (Intel Xeon)."]}}